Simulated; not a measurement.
{"formula": "MgAg4Ga2", "space_group": "I4/mmm", "property": "relaxed structure and formation energy", "method": {"name": "r²SCAN", "program": "dft", "known_error": "On alloys and other crystals with few anions or none in our tests, it missed measured formation enthalpies by 0.05 eV per atom and volumes by 1.5% on average. Its competing phases and elements may have used any of our builds. Put on one zero, their energies agreed within 0.13 meV per atom in nine of ten, but about one magnetic run in fifty ended in another state."}, "notes": ["The hull is built from a list of measured and predicted phases of these elements, in the same method. Most of those were relaxed by a learned potential and then loosely by DFT, which in a few left the potential's cell as it was.", "In our tests the cohesive energies of 22 transition metals missed by 0.4 eV per atom on average, and a compound carries its elements' errors in proportion.", "The states at the Fermi level are averaged over about 0.1 eV.", "The formation energy is relative to hcp Mg, fcc Ag and α-Ga.", "Our list of phases has no other structure of this formula, so none was compared."], "values": {"formation_energy_eV_per_atom": 0.017, "energy_above_hull_meV_per_atom": 94, "cohesive_energy_eV_per_atom": 2.68, "band_gap_eV": 0.0, "states_at_fermi_level_per_eV_per_atom": 0.24, "unenhanced_sommerfeld_coefficient_mJ_per_K2_per_mol_of_atoms": 0.57, "density_g_per_cm3": 7.93, "volume_Å3_per_atom": 17.8, "magnetic_order": "none", "dimensions_of_bonding": 3, "is_polar": false, "nearest_neighbours_Å": {"Ga–Ga": 2.65, "Ag–Ag": 2.77, "Mg–Ag": 2.89}, "neighbours": {"Mg": "12 Ag (4 at 2.89 and 8 at 3.29 Å)", "Ag": "4 Ag (2 at 2.77 and 2 at 2.81 Å), 4 Ga at 2.80 Å and 3 Mg (1 at 2.89 and 2 at 3.29 Å)", "Ga": "2 Ga at 2.65 Å and 8 Ag at 2.80 Å"}, "shortest_distances_of_other_pairs_Å": {"Mg–Ga": 3.68}, "lowest_mixture_of_other_formulas": [{"formula": "Ag7Ga2", "space_group": "P-62m", "share_of_atoms": 0.418, "formation_energy_eV_per_atom": -0.014, "structure_is_by_analogy": true}, {"formula": "Mg2Ag6Ga", "space_group": "P4_2/mnm", "share_of_atoms": 0.37, "formation_energy_eV_per_atom": -0.114, "structure_is_from": "Alexandria"}, {"formula": "Mg2Ga5", "space_group": "I4/mmm", "share_of_atoms": 0.212, "formation_energy_eV_per_atom": -0.137, "structure_is_from": "the Materials Project"}], "energy_above_that_mixture_meV_per_atom": 94}, "structure": {"cell": {"a": 6.859, "c": 5.296}, "sites": [["Mg", "2a", 0, 0, 0], ["Ag", "8h", 0.2983, 0.2983, 0], ["Ga", "4d", 0, 0.5, 0.25]], "relaxed_in": "r²SCAN", "before_relaxation": {"source": "a calculated one from the Alexandria database", "space_group": "C2/m", "cell": {"a": 8.569, "b": 6.378, "c": 5.722, "beta": 123.07}, "sites": [["Mg", "2a", 0, 0, 0], ["Ag", "8j", 0.1983, 0.2209, 0.7079], ["Ga", "4i", 0.4912, 0, 0.7608]]}}, "notes_on_the_results": {"notes": ["DFT reaches this structure both by itself and after a learned potential has taken the relaxation's first steps. No distortion of lower symmetry was looked for, except any that an order of spins or orbitals brings, so the crystal may be unstable against one.", "The crystal's relaxation began in space group C2/m with 7 atoms in the primitive cell, and ended within 0.03 Å of the higher symmetry of space group I4/mmm.", "No lower state came from starting with parallel spins.", "Its electrons could fill whole bands, but these overlap the next by at least 1.90 eV."]}, "run_times": {"relaxation_and_ground_state": ["The learned potential PET-MAD, first guess at the structure, which DFT may not use (7 atoms): 15 s on 4 vCPUs (AMD EPYC).", "r²SCAN single point, 5 runs (7 atoms): from 6 s (80 k-points, spin-polarised) to 9 s (256 k-points, spin-polarised, light settings) on 4 vCPUs (AMD EPYC), summing to 36 s.", "r²SCAN relaxation, 4 runs (7 atoms): from 9 s (7×7×7 k-mesh, 6 steps) to 23 s (720 k-points, 6 steps) on 16 vCPUs, summing to 61 s.", "r²SCAN relaxation (7 atoms, 5×5×5 k-mesh, 5 steps): 7 s on 4 vCPUs (AMD EPYC).", "r²SCAN single point with band energies (7 atoms, 320 k-points, bands at 462 k-points): 9 s on 16 vCPUs (AMD EPYC).", "Together these used 23 vCPU-minutes."]}}